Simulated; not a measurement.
{"material": "amorphous Si₅₃B₂₈N₁₂O₇ at 2.151 g/cm³", "family": "covalent amorphous films", "design": {"base": "Si", "second": "O", "second_percent": 7, "third": "B", "third_percent": 28, "fourth": "N", "fourth_percent": 12, "packing": 86}, "nominal_atomic_percent": {"B": 28.0, "N": 12.0, "O": 7.0, "Si": 53.0}, "method": "One cell of this glass, which learned potentials quenched from the melt and DFT then relaxed. One cell's values scatter about the glass's. Springs hindered gas molecules from forming while it was hot, and where there is Si they also hinder any O from bonding to C or H. The density is an input. So fast a quench leaves far more dangling bonds than a real film has, and the composition may really crystallise or unmix. VASP then calculated the cells in r²SCAN+rVV10 at one k-point, without spin. A cell counts as relaxed if no force is over 0.15 eV/Å. A learned potential proposes how the ions follow a strain or a field, and directions in which it slides are pinned. That can leave one cell's modulus a fifth too high. The moduli are Voigt's averages, an upper bound. Neighbours are counted within 0.4 Å of the sum of their covalent radii but not across four-membered rings, and their means are over the atoms other than hydrogen. The mean bond length averages each kind of bond's median, and leaves out bonds to hydrogen. The formation energy is from the elements' crystals and molecules, whose runs had their own cutoff and k-meshes, with no correction. The electrons' responses are plain r²SCAN's. The spectrum is of independent electrons on a finer mesh, with the empty bands raised by HSE06's shift. The index is at 633 nm, from ε∞ in a finite field, with that spectrum's dispersion. A defect's absorption can pull a cell's index below √ε∞.", "check_against_measurements": {"summary": "Against measurements on deposited films, at their measured densities, this method's mean error, and its root-mean-square error in a change, were: Young's modulus 15% high and 31% (9 cases, and 4 with no value); index 31% high and 76% (10 cases, and 7 with no value); dielectric constant κ 4% low and 23% (13 cases, and 1 with no value). Over amorphous materials of all sorts, they were 1% high and 2% for 50 bond lengths, and 1% high and 13% for 53 coordination numbers. The index did no better than predicting no change. No formation energy or thermal conductivity was compared.", "properties": {"Young's modulus": {"bar": "missed, with an error in a change of 31%, against a bar of 22% and 143% for predicting no change", "least_change_taken_as_resolved": "37%"}, "dielectric constant κ": {"bar": "missed, with an error in a change of 23%, against a bar of 15% and 40% for predicting no change", "least_change_taken_as_resolved": "27%"}, "mean bond length": {"bar": "missed, with an error in a change of 2.7% among films, against a bar of 2% and 22% for predicting no change", "least_change_taken_as_resolved": "4%"}, "mean coordination number": {"bar": "missed, with an error in a change of 13% (15% among films), against a bar of 10% and 69% for predicting no change", "least_change_taken_as_resolved": "17%"}}, "failed": {"refractive index": "an error in a change of 76%, against a bar of 3.5% and 18% for predicting no change"}}, "atoms_in_the_cell": {"B": 28, "N": 12, "O": 7, "Si": 53}, "density_g_per_cm3": 2.151, "youngs_modulus_gpa": 116.421, "mean_coordination": 3.8, "mean_bond_length_angstrom": 2.025, "formation_energy_ev_per_atom": -0.214, "pressure_gpa": -3.166, "bulk_modulus_gpa": 70.101, "shear_modulus_gpa": 47.588, "failures": [], "structure_from_the_learned_potential": {"cubic_cell_side_angstrom": 11.694, "positions_angstrom": {"B": [[5.319, 3.886, 8.757], [11.601, 1.414, 5.676], [9.079, 4.992, 1.064], [4.069, 5.144, 6.776], [0.029, 1.15, 1.624], [11.091, 10.204, 4.665], [0.133, 2.492, 4.279], [10.468, 3.89, 1.419], [10.851, 1.335, 3.283], [10.847, 1.84, 7.061], [7.584, 10.254, 10.58], [3.769, 0.271, 10.632], [8.791, 8.287, 5.161], [8.923, 6.498, 1.863], [2.273, 0.85, 6.842], [7.049, 9.378, 8.248], [4.688, 9.577, 7.493], [5.436, 10.888, 9.433], [0.976, 1.404, 3.081], [11.634, 2.655, 0.658], [7.04, 3.201, 7.071], [0.184, 3.04, 6.02], [10.513, 8.635, 5.162], [10.189, 11.64, 4.173], [1.425, 2.358, 1.704], [10.219, 2.104, 1.585], [1.409, 3.159, 3.337], [1.603, 9.629, 9.368]], "N": [[7.271, 4.609, 6.666], [3.097, 1.889, 6.36], [8.838, 9.58, 10.633], [6.12, 9.345, 7.129], [1.842, 0.684, 8.179], [4.846, 6.285, 6.34], [2.946, 4.588, 6.027], [6.718, 10.211, 9.422], [5.37, 8.609, 4.615], [3.637, 8.723, 6.988], [4.41, 10.616, 8.454], [8.244, 8.555, 8.18]], "O": [[3.193, 0.911, 11.638], [5.12, 0.015, 10.513], [8.865, 11.584, 4.395], [4.242, 3.175, 0.672], [5.296, 4.053, 10.113], [6.189, 2.993, 8.184], [4.405, 4.575, 7.997]], "Si": [[2.05, 3.354, 6.875], [1.762, 5.459, 11.57], [6.584, 2.065, 5.322], [3.842, 6.138, 0.808], [2.302, 7.18, 4.394], [3.056, 3.976, 4.304], [11.525, 9.355, 2.854], [8.545, 1.761, 0.437], [6.535, 6.037, 6.071], [6.33, 5.576, 3.688], [1.61, 9.368, 11.368], [1.317, 4.325, 9.137], [0.115, 0.912, 8.583], [2.099, 9.016, 2.968], [8.978, 4.948, 6.962], [9.573, 9.916, 0.523], [3.52, 8.519, 1.174], [8.341, 7.366, 6.847], [4.229, 2.082, 4.974], [10.729, 6.763, 9.696], [9.255, 2.75, 10.05], [7.4, 3.417, 3.471], [0.183, 9.521, 6.532], [6.168, 11.098, 2.557], [9.884, 3.382, 3.323], [11.417, 10.209, 8.753], [9.136, 2.661, 7.716], [3.306, 1.95, 1.205], [0.331, 7.366, 11.596], [2.805, 11.171, 9.084], [0.086, 6.814, 5.493], [9.57, 8.776, 9.29], [5.275, 4.277, 0.042], [3.911, 5.765, 3.142], [10.298, 7.888, 1.482], [6.773, 9.304, 5.478], [7.414, 3.721, 1.097], [9.528, 4.919, 10.833], [2.036, 8.522, 7.766], [6.933, 7.103, 1.971], [7.602, 11.29, 0.671], [5.5, 8.837, 2.8], [10.746, 4.607, 5.294], [4.157, 7.738, 5.629], [1.088, 11.457, 5.456], [0.657, 6.409, 7.931], [0.032, 10.872, 0.924], [7.235, 11.541, 4.609], [0.737, 4.307, 1.679], [11.604, 2.657, 10.287], [8.471, 6.908, 3.77], [2.231, 11.37, 3.463], [4.236, 0.723, 3.008]]}}, "structure_relaxed_by_dft": {"cubic_cell_side_angstrom": 11.694, "positions_angstrom": {"B": [[5.249, 4.013, 8.783], [11.69, 1.39, 5.695], [9.002, 4.984, 1.026], [4.043, 5.222, 6.815], [0.025, 1.148, 1.633], [11.166, 10.21, 4.664], [0.161, 2.475, 4.316], [10.441, 3.874, 1.404], [10.86, 1.3, 3.295], [10.947, 1.807, 7.088], [7.564, 10.258, 10.577], [3.746, 0.208, 10.708], [9.259, 8.016, 5.094], [8.903, 6.516, 1.743], [2.352, 0.797, 6.906], [7.015, 9.424, 8.236], [4.602, 9.577, 7.566], [5.413, 10.902, 9.465], [0.999, 1.385, 3.056], [11.612, 2.663, 0.664], [6.706, 3.32, 6.918], [0.2, 3.041, 6.085], [10.846, 8.516, 5.031], [10.206, 11.594, 4.137], [1.42, 2.361, 1.691], [10.2, 2.099, 1.598], [1.432, 3.142, 3.355], [1.558, 9.614, 9.381]], "N": [[7.205, 4.666, 6.673], [3.137, 1.869, 6.42], [8.81, 9.569, 10.616], [6.022, 9.381, 7.168], [1.894, 0.692, 8.248], [4.839, 6.344, 6.33], [2.986, 4.574, 6.066], [6.698, 10.228, 9.42], [5.218, 8.694, 4.612], [3.584, 8.708, 7.038], [4.359, 10.618, 8.515], [8.233, 8.632, 8.086]], "O": [[3.2, 0.758, 0.093], [5.112, 0.036, 10.55], [8.883, 11.504, 4.41], [4.208, 3.124, 0.561], [5.402, 4.11, 10.13], [5.998, 3.078, 8.064], [4.353, 4.79, 8.11]], "Si": [[2.09, 3.337, 6.934], [1.771, 5.414, 11.563], [6.607, 2.053, 5.293], [3.821, 6.13, 0.806], [2.344, 7.147, 4.322], [3.1, 3.934, 4.331], [11.541, 9.26, 2.831], [8.507, 1.745, 0.472], [6.514, 6.114, 6.031], [6.347, 5.63, 3.669], [1.543, 9.344, 11.373], [1.336, 4.275, 9.164], [0.149, 0.855, 8.644], [2.106, 8.994, 2.926], [8.955, 4.971, 6.852], [9.549, 9.868, 0.517], [3.516, 8.526, 1.126], [8.316, 7.492, 6.728], [4.251, 2.064, 5.013], [10.693, 6.78, 9.637], [9.249, 2.755, 10.098], [7.403, 3.464, 3.469], [0.272, 9.521, 6.533], [6.141, 11.132, 2.552], [9.873, 3.356, 3.324], [11.399, 10.202, 8.719], [9.581, 2.906, 7.833], [3.295, 1.939, 1.215], [0.332, 7.31, 11.537], [2.774, 11.136, 9.161], [0.237, 6.68, 5.462], [9.552, 8.81, 9.248], [5.257, 4.277, 0.066], [3.916, 5.708, 3.131], [10.338, 7.82, 1.413], [6.533, 9.397, 5.516], [7.358, 3.705, 1.106], [9.476, 4.954, 10.814], [1.998, 8.464, 7.824], [6.874, 7.156, 1.945], [7.59, 11.268, 0.68], [5.42, 8.9, 2.785], [10.788, 4.569, 5.249], [4.072, 7.77, 5.649], [1.178, 11.43, 5.524], [0.687, 6.357, 7.943], [11.674, 10.859, 0.96], [7.272, 11.536, 4.572], [0.72, 4.299, 1.695], [11.602, 2.591, 10.285], [8.457, 7.032, 3.631], [2.229, 11.374, 3.472], [4.233, 0.76, 3.05]]}}, "run_times": ["melt and quenches on learned NEPs in LAMMPS, and an anneal on PET-MAD-S 1.6, 6 runs (100 atoms): 3,734 to 5,103 s each on 4 vCPUs (AMD EPYC).", "r²SCAN+rVV10 relaxation in VASP, 6 runs (100 atoms): 686 to 1,985 s each on 16 vCPUs (AMD EPYC, Intel Xeon).", "r²SCAN response to a field in VASP, 3 runs (100 atoms): 1,855 to 3,198 s each on 16 vCPUs (AMD EPYC).", "r²SCAN+rVV10 force constants in VASP, 3 runs (100 atoms): 598 to 777 s each on 16 vCPUs (AMD EPYC).", "r²SCAN+rVV10 elastic constants in VASP, 6 runs (100 atoms): 682 to 1,675 s each on 16 vCPUs (AMD EPYC, Intel Xeon).", "HSE06 levels in VASP, 4 runs (100 atoms): 101 to 157 s each on 16 vCPUs (AMD EPYC, Intel Xeon).", "r²SCAN optical spectrum in VASP, 4 runs (100 atoms): 377 to 740 s each on 16 vCPUs (AMD EPYC, Intel Xeon).", "r²SCAN response to a field in VASP, with no result: 85 s on 16 vCPUs (AMD EPYC)."]}